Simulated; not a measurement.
{"formula": "Zr6MoTe2", "space_group": "P-62m", "property": "relaxed structure and formation energy", "method": {"name": "r²SCAN", "program": "dft", "known_error": "On compounds other than oxides and halides in our tests, it missed measured formation enthalpies by 0.06 eV per atom and volumes by 1.6% on average. Its competing phases and elements may have used any of our builds. Put on one zero, their energies agreed within 0.13 meV per atom in nine of ten, but about one magnetic run in fifty ended in another state."}, "notes": ["A learned potential took the relaxation's first steps, and DFT finished it. No distortion of lower symmetry was looked for, except any that an order of spins or orbitals brings, so the crystal may be unstable against one.", "The values with spin–orbit coupling rest on a further run, with no atom moved and the spins started along c. All the others leave it out.", "The hull is built from a list of measured and predicted phases of these elements, in the same method. Most of those were relaxed by a learned potential and then loosely by DFT, which in a few left the potential's cell as it was.", "In our tests the cohesive energies of 22 transition metals missed by 0.4 eV per atom on average, and a compound carries its elements' errors in proportion.", "The states at the Fermi level are averaged over about 0.1 eV.", "A label such as Zr1 counts that element's sites, in the structure's order.", "The formation energy is relative to ω-Zr (lower in r²SCAN than its usual form), bcc Mo and trigonal Te.", "Our list of phases has no other structure of this formula, so none was compared."], "caution": "Some of these results are doubtful; see the notes after them.", "structure": {"cell": {"a": 7.899, "c": 3.664}, "sites": [["Zr", "3f", 0.4052, 0, 0], ["Zr", "3g", 0.7496, 0, 0.5], ["Mo", "1a", 0, 0, 0], ["Te", "2d", "1/3", "2/3", 0.5]], "relaxed_in": "r²SCAN", "before_relaxation": {"source": "a calculated one from the Open Quantum Materials Database", "space_group": "P-62m", "cell": {"a": 7.901, "c": 3.663}, "sites": [["Zr", "3f", 0.4045, 0, 0], ["Zr", "3g", 0.7486, 0, 0.5], ["Mo", "1a", 0, 0, 0], ["Te", "2d", "1/3", "2/3", 0.5]]}}, "values": {"formation_energy_eV_per_atom": -0.488, "energy_above_hull_meV_per_atom": 41, "cohesive_energy_eV_per_atom": 5.41, "band_gap_eV": 0.0, "states_at_fermi_level_per_eV_per_atom": 0.84, "unenhanced_sommerfeld_coefficient_mJ_per_K2_per_mol_of_atoms": 1.99, "density_g_per_cm3": 7.54, "volume_Å3_per_atom": 22.0, "magnetic_order": "ferromagnetic", "kind_of_order_is_decided_in_this_method": false, "net_moment_μB_per_formula_unit": 1.19, "formation_energy_with_spin_orbit_eV_per_atom": -0.484, "band_gap_with_spin_orbit_eV": 0.0, "states_at_fermi_level_with_spin_orbit_per_eV_per_atom": 0.86, "dimensions_of_bonding": 3, "is_polar": false, "nearest_neighbours_Å": {"Zr–Mo": 2.7, "Zr–Te": 3.01}, "neighbours": {"Zr1": "4 Te at 3.02 Å, 1 Mo at 3.20 Å and 8 Zr (2 at 3.28, 4 at 3.34 and 2 at 3.66 Å)", "Zr2": "2 Mo at 2.70 Å (86° apart), 2 Te at 3.01 Å and 10 Zr at 3.28 to 3.66 Å", "Mo": "9 Zr (6 at 2.70 and 3 at 3.20 Å)", "Te": "9 Zr (3 at 3.01 and 6 at 3.02 Å)"}, "shortest_distances_of_other_pairs_Å": {"Mo–Mo": 3.66}, "lowest_mixture_of_other_formulas": [{"formula": "Zr3Te", "space_group": "I-4", "share_of_atoms": 0.762, "formation_energy_eV_per_atom": -0.577, "structure_is_from": "the Materials Project"}, {"formula": "ZrMo2", "space_group": "Fd-3m", "share_of_atoms": 0.167, "formation_energy_eV_per_atom": -0.13, "structure_is_from": "the Materials Project"}, {"formula": "Zr5Te4", "space_group": "I4/m", "share_of_atoms": 0.071, "formation_energy_eV_per_atom": -0.961, "structure_is_from": "the Materials Project"}], "energy_above_that_mixture_meV_per_atom": 41}, "notes_on_the_results": {"notes": ["Through its 4 Te, Zr1 shares edges with 8 Zr, and corners with 16 Zr (Zr–Te–Zr 67 to 143°). Through its 2 Te, Zr2 shares edges with 2 Zr, and corners with 12 Zr (Zr–Te–Zr 67 to 143°). That count leaves out Mo.", "The magnetic order is undecided, since the lowest states are too close to rank with confidence. DFT often gives a metal weak moments that the real one lacks, so this one's may not be real."]}, "run_times": {"relaxation_and_ground_state": ["The learned potential PET-MAD, first guess at the structure, which DFT may not use (9 atoms): 10 s on 4 vCPUs (Intel Xeon).", "r²SCAN single point, 6 runs (9 atoms): from 9 s (275 k-points, light settings) to 32 s (432 k-points, spin-polarised, light settings) on 4 vCPUs (AMD EPYC), summing to 2.2 min.", "r²SCAN single point, 7 runs (spin-polarised): from 20 s (9 atoms, 672 k-points) to 54 s (36 atoms, 75 k-points, light settings) on 16 vCPUs (AMD EPYC), summing to 4.3 min.", "r²SCAN relaxation (9 atoms, 250 k-points, spin-polarised, 5 steps): 18 s on 16 vCPUs (AMD EPYC).", "r²SCAN single point with band energies (9 atoms, 672 k-points, bands at 132 k-points, spin-polarised): 34 s on 16 vCPUs (AMD EPYC).", "r²SCAN single point with density of states (9 atoms, 128 k-points, 1,024-point k-mesh for the density of states, spin-polarised): 15 s on 16 vCPUs (AMD EPYC).", "r²SCAN+SOC single point with density of states (9 atoms, 128 k-points, 1,024-point k-mesh for the density of states): 36 s on 16 vCPUs (AMD EPYC).", "Together these used 1.8 vCPU-hours."]}}